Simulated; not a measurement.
{"formula": "GeNb2O6", "space_group": "R3m", "property": "electric field gradients and quadrupole couplings", "method": {"name": "r²SCAN", "program": "dft", "known_error": "In our tests on 74 crystals, 83 quadrupole couplings of various elements lay typically 10% from the measured ones, and within 25% four times in five, though small ones can be far off."}, "notes": ["The gradients are for atoms at rest. Vzz is the tensor's principal value of largest size. A coupling is the size of eQVzz/h, for the isotope's tabulated quadrupole moment Q (Stone, IAEA, INDC(NDS)-0833, 2021). A site's number counts its element's sites in the structure's order.", "The remaining notes are on the crystal's structure and ground state.", "The gap in r²SCAN is typically 20 to 30% too narrow, by our tests."], "caution": "Some of these results are doubtful; see the notes after them.", "structure": {"cell": {"a": 10.513, "c": 11.497}, "sites": [["Ge", "3a", 0, 0, 0], ["Ge", "3a", 0, 0, 0.2375], ["Ge", "3a", 0, 0, 0.5761], ["Nb", "18c", 0.0156, 0.3389, 0.1217], ["O", "9b", 0.0839, 0.9161, 0.1143], ["O", "9b", 0.155, 0.845, 0.7712], ["O", "9b", 0.1826, 0.8174, 0.4978], ["O", "9b", 0.2366, 0.7634, 0.1602], ["O", "18c", 0.0503, 0.3803, 0.9675]], "relaxed_in": "r²SCAN", "starting_structure": "a guess, made by putting other elements into another crystal's structure, and relaxing or resizing it with learned potentials"}, "values": {"sites": {"Ge1": {"Vzz_1e21_V_per_m2": -16.6, "asymmetry": 0.0, "isotope": "73Ge", "quadrupole_coupling_size_MHz": 78.4, "highest_NQR_line_MHz": 13.1}, "Ge2": {"Vzz_1e21_V_per_m2": -15.0, "asymmetry": 0.0, "isotope": "73Ge", "quadrupole_coupling_size_MHz": 71.0, "highest_NQR_line_MHz": 11.8}, "Ge3": {"Vzz_1e21_V_per_m2": -9.67, "asymmetry": 0.0, "isotope": "73Ge", "quadrupole_coupling_size_MHz": 45.8, "highest_NQR_line_MHz": 7.64}, "Nb": {"Vzz_1e21_V_per_m2": 10.5, "asymmetry": 0.51, "Vzz_axis": "at right angles to c", "isotope": "93Nb", "quadrupole_coupling_size_MHz": 80.9, "highest_NQR_line_MHz": 13.2}, "O1": {"Vzz_1e21_V_per_m2": -4.43, "asymmetry": 0.97, "isotope": "17O", "quadrupole_coupling_size_MHz": 2.74, "highest_NQR_line_MHz": 0.729}, "O2": {"Vzz_1e21_V_per_m2": -2.33, "asymmetry": 0.36, "isotope": "17O", "quadrupole_coupling_size_MHz": 1.44, "highest_NQR_line_MHz": 0.423}, "O3": {"Vzz_1e21_V_per_m2": -2.62, "asymmetry": 0.07, "isotope": "17O", "quadrupole_coupling_size_MHz": 1.62, "highest_NQR_line_MHz": 0.486}, "O4": {"Vzz_1e21_V_per_m2": 7.63, "asymmetry": 0.63, "isotope": "17O", "quadrupole_coupling_size_MHz": 4.72, "highest_NQR_line_MHz": 1.33}, "O5": {"Vzz_1e21_V_per_m2": 1.48, "asymmetry": 0.82, "isotope": "17O", "quadrupole_coupling_size_MHz": 0.917, "highest_NQR_line_MHz": 0.25}}}, "ground_state": {"method": "r²SCAN", "program": "dft", "energy_above_hull_meV_per_atom": 75, "magnetic_order": "none"}, "notes_on_the_results": {"notes": ["By Löwdin's projections, Nb's d orbitals hold 3.01 electrons, and dxy + dx²−y² − (dxz + dyz)/2 − dz² is +0.08, with z along the axis of Vzz. These counts move charge from anions to cations, so they compare only between sites with like neighbours, and to about 0.03 electron. A positive imbalance makes Vzz more positive, but uneven p orbitals, which aren't counted, often outweigh it.", "Where the asymmetry is near 1, Vzz's sign and axis say little.", "The remaining notes are on the crystal's structure and ground state.", "Another structure of this formula, one built by analogy with a form of SnNb₂O₆, in space group Cc, lies 57 meV per atom below the crystal."]}, "run_times": {"this_property": ["r²SCAN single point with electric field gradients (27 atoms, 112 k-points): 41 s on 4 vCPUs (AMD EPYC).", "r²SCAN single point (27 atoms, 112 k-points): 59 s on 4 vCPUs (AMD EPYC).", "Together these used 6.7 vCPU-minutes."]}}